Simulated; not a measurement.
{"series": "Cu in the voids of amorphous alloys that are about half Co", "what_changes": "the other metal", "about": "These values are gathered from the members' own records, and the series may have further members that aren't given here. A pair of members is compared in the methods that have both. The methods disagree on it if two put it in opposite orders, each by more than any stated margin, and it's otherwise too close to tell if one is within that margin. Signs are counted likewise. A percentage is null where the mean size is within the margin. Agreement between methods doesn't show that they're right.", "quantities": [{"quantity": "the mean solution energy of an extra atom that was put into a void, against its element, in eV", "methods_and_checks": ["Plane-wave PAW DFT, on paths that a learned potential proposed, in cells of 100 to 120 atoms that learned potentials quenched. The other methods are single points on them, and PBEsol's and RPBE's are scaled to their own volumes. This missed its check. In 16 scored cases in glasses of metals alone, the main method's mean barrier was on average 48% from the measured activation energy of diffusion (Hahn et al., 1987; Dörner and Mehrer, 1991; Sharma et al., 1994; Faupel et al., 2003; Rigoni et al., 2024), and too low in all, where our mark was 20%. So these single hops' barriers and rates shouldn't be taken for those of long-range diffusion. Changes between guests in one glass were off by a mean of 0.18 eV, or 65% of their measured size, and 8 of the 8 over 0.3 eV had the right sign. Ag's mean barrier in CuZr was 32% over a doubtful measurement that we had set aside beforehand. No solution energy was checked. Sites differ, so in nitrides and carbides a case's mean solution energy has a standard error of about 0.24 eV (34% of its typical size), and its mean barrier one of 0.23 eV (18%). In other hosts those are 0.16 eV (26%) and 0.18 eV (16%)."]}, {"quantity": "the mean barrier of the lowest single hop that was found from where it came to rest, in eV", "methods_and_checks": ["Plane-wave PAW DFT, on paths that a learned potential proposed, in cells of 100 to 120 atoms that learned potentials quenched. The other methods are single points on them, and PBEsol's and RPBE's are scaled to their own volumes. This missed its check. In 16 scored cases in glasses of metals alone, the main method's mean barrier was on average 48% from the measured activation energy of diffusion (Hahn et al., 1987; Dörner and Mehrer, 1991; Sharma et al., 1994; Faupel et al., 2003; Rigoni et al., 2024), and too low in all, where our mark was 20%. So these single hops' barriers and rates shouldn't be taken for those of long-range diffusion. Changes between guests in one glass were off by a mean of 0.18 eV, or 65% of their measured size, and 8 of the 8 over 0.3 eV had the right sign. Ag's mean barrier in CuZr was 32% over a doubtful measurement that we had set aside beforehand. No solution energy was checked. Sites differ, so in nitrides and carbides a case's mean solution energy has a standard error of about 0.24 eV (34% of its typical size), and its mean barrier one of 0.23 eV (18%). In other hosts those are 0.16 eV (26%) and 0.18 eV (16%)."], "members": [{"member": "amorphous Co₅₀Ti₅₀"}, {"member": "amorphous Co₅₀Zr₅₀"}, {"member": "amorphous Co₅₀Ta₅₀"}, {"member": "amorphous Co₅₅W₄₅"}]}, {"quantity": "the mean energy at that hop's top, against the guest's element, in eV", "methods_and_checks": ["Plane-wave PAW DFT, on paths that a learned potential proposed, in cells of 100 to 120 atoms that learned potentials quenched. The other methods are single points on them, and PBEsol's and RPBE's are scaled to their own volumes. This missed its check. In 16 scored cases in glasses of metals alone, the main method's mean barrier was on average 48% from the measured activation energy of diffusion (Hahn et al., 1987; Dörner and Mehrer, 1991; Sharma et al., 1994; Faupel et al., 2003; Rigoni et al., 2024), and too low in all, where our mark was 20%. So these single hops' barriers and rates shouldn't be taken for those of long-range diffusion. Changes between guests in one glass were off by a mean of 0.18 eV, or 65% of their measured size, and 8 of the 8 over 0.3 eV had the right sign. Ag's mean barrier in CuZr was 32% over a doubtful measurement that we had set aside beforehand. No solution energy was checked. Sites differ, so in nitrides and carbides a case's mean solution energy has a standard error of about 0.24 eV (34% of its typical size), and its mean barrier one of 0.23 eV (18%). In other hosts those are 0.16 eV (26%) and 0.18 eV (16%)."]}]}